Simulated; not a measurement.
{"formula": "Ca2CdAs2", "space_group": "Cmc2_1", "property": "large polarons", "method": {"name": "r²SCAN+rVV10, by Fröhlich's model and Feynman's solution of it, from the band masses, the Born charges and the vibrations at Γ, with the response to a field in r²SCAN", "program": "dft", "known_error": "In our tests on six simple semiconductors and halides, the electrons' coupling lay within 20% of the value that follows from measurements in five (listed by Devreese, arXiv:cond-mat/0004497) and was half of it in CuCl (whose measured phonon we took from memory), and holes, edges of d or f bands and compounds of Pb, Bi or Po weren't tested."}, "notes": ["Spin–orbit coupling is left out. Where an edge is made of the levels of As, other than s levels, it can change that carrier's mass severalfold, and the other values change with the mass.", "Masses are in electron masses, at the polar phonons' energy from each band edge, and α is the Fröhlich coupling. The model leaves out short-range forces, which can trap a carrier whatever its α.", "Here k is in the reciprocal vectors of the cell that is given.", "The remaining notes are on the crystal's structure and ground state.", "The gap in r²SCAN+rVV10 is typically 20 to 30% too narrow, by our tests."], "caution": "Some of these results are doubtful; see the notes after them.", "structure": {"cell": {"a": 4.298, "b": 16.37, "c": 7.125}, "sites": [["Ca", "4a", 0, 0.0327, 0], ["Ca", "4a", 0, 0.2001, 0.3433], ["Cd", "4a", 0, 0.4015, 0.1643], ["As", "4a", 0, 0.1807, 0.7708], ["As", "4a", 0, 0.4356, 0.7879]], "relaxed_in": "r²SCAN+rVV10", "starting_structure": "a measured one from the Crystallography Open Database"}, "values": {"electron_frohlich_coupling": 0.449, "electron_polaron_binding_meV": 12, "electron_polaron_mass_m_e": 0.17, "hole_frohlich_coupling": 0.743, "hole_polaron_binding_meV": 20, "hole_polaron_mass_m_e": 0.41, "mean_longitudinal_polar_phonon_meV": 27}, "ground_state": {"method": "r²SCAN+rVV10", "program": "dft", "energy_above_hull_meV_per_atom": 0, "magnetic_order": "none"}, "notes_on_the_results": {"notes": ["ε∞ is 9.22 and ε₀ is 16.9, and 1/ε∞ − 1/ε₀, as a mean over directions, is 0.0492. The longitudinal polar modes that screen most lie between 19 and 31 meV.", "Electrons, at Γ: the conductivity mass is 0.16, and α uses ⟨√m⟩² = 0.16. Summed over the polar modes, α is 0.45, and with a mean phonon of 27 meV the length √(ħ/2mω) is 29.9 Å. The polaron is bound by 12.0 meV, and its mass is 0.17. Another valley at the zone-boundary point k = (0, 1, 0), 0.10 eV further from the gap, is left out.", "Holes, at Γ: the conductivity mass is 0.34, and α uses ⟨√m⟩² = 0.42. Summed over the polar modes, α is 0.74, and with a mean phonon of 26 meV the length √(ħ/2mω) is 18.6 Å. The polaron is bound by 19.7 meV, and its mass is 0.41. With the band's anisotropy, the coupling is taken to add to the polaron's mass as α = 0.97 would in a round band. By direction and band, the masses run from about 0.13 to 1.1 or more, so one mass stands for them only roughly.", "With so narrow a calculated gap, ε∞ and a light band's mass can be far off, and the polarons' values with them."]}, "run_times": {"this_property": ["r²SCAN+rVV10 finite-difference Γ-point phonons with their ground state (10 atoms, 120 k-points): 90 s on 16 vCPUs (AMD EPYC).", "r²SCAN DFPT permittivity and Born charges with their ground state (10 atoms, 120 k-points, further k-points of its own for the field's response): 37 s on 16 vCPUs (AMD EPYC).", "r²SCAN+rVV10 single point with band energies (10 atoms, 48 k-points, bands at 56 k-points): 13 s on 16 vCPUs (AMD EPYC).", "r²SCAN+rVV10 single point with band energies, 3 runs (10 atoms, 48 k-points): from 14 s (bands at 8 k-points) to 17 s (bands at 14 k-points) on 4 vCPUs (AMD EPYC), summing to 47 s.", "Together these used 40 vCPU-minutes."]}}